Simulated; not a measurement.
{"formula": "Yb4Os7Ge6", "space_group": "Im-3m", "property": "orbital make-up of the electronic states", "method": {"name": "r²SCAN, with Löwdin's projections of the states", "program": "our DFT code", "known_error": "In our tests on 61 crystals, our DFT code and VASP agreed within 0.05 eV on a centre and 1 point on a share nine times in ten, but another choice of orbitals often changes a share by 10 to 60% of itself, and typically moves a centre by 0.1 eV, or by 0.3 for an early metal's d and 0.7 for a metal's p."}, "notes": ["Our DFT code projects the states on free atoms' orbitals, made orthogonal by Löwdin's method, and our own script averages over energy, so counts and shares are approximate.", "A shell's centre is the mean energy of the middle 80% of its filled states, over all its element's atoms, and its marks are the means around their 10% and 90% points. Its count includes its share of the bonds, so a formally empty shell has one too.", "Energies are from the Fermi level, and states are counted down to −12 eV, or −17 for Yb 5d, Ge 4s and Ge 4p. A shell may have gaps between its marks, so its centre is a mean and needn't be a level. Weight in a distant band can pull a mark far out, and the centre too.", "Densities of states are of both spins, and are converged to about 5%, except beside narrow peaks and in dips. Those at the Fermi level are averaged over about 0.1 eV, so beside a steep edge they take in its tail.", "The rest of the states lies in shells that aren't named, such as most elements' outer s, or in no orbital, as between the atoms. Most metals' empty p shells aren't projected on, so their neighbours' counts and shares take in part of that weight.", "The d shell of Yb is wide enough to take in part of the neighbours' states, so its weight in the filled states and at the Fermi level can be too high.", "These states are calculated without spin–orbit coupling, which would split Os 5d and Yb 4f.", "The remaining notes are on the crystal's structure and ground state.", "r²SCAN binds trivalent Yb too weakly, by about 0.6 eV for each Yb atom beyond its usual error, and divalent YbCl₂ by 0.4, in our tests against measurement. It also puts Yb's filled 4f levels too high, which narrows the gap of a compound of divalent Yb or closes it.", "r²SCAN can give a metal moments that are too large, or that the real one lacks, and can choose the wrong order."], "caution": "The crystal's structure or ground state is in some doubt; see the notes after the results.", "structure": {"cell": {"a": 8.271}, "sites": [["Yb", "8c", 0.25, 0.25, 0.25], ["Os", "2a", 0, 0, 0], ["Os", "12d", 0.25, 0, 0.5], ["Ge", "12e", 0.3097, 0, 0]], "relaxed_in": "r²SCAN", "starting_structure": "a calculated one from the Materials Project"}, "values": {"filled_shells": {"Yb 5d": {"electrons_per_atom": 2.3, "centre_eV": -3.88, "lower_mark_eV": -9.5, "upper_mark_eV": -0.8}, "Yb 4f": {"electrons_per_atom": 13.4, "centre_eV": -0.86, "lower_mark_eV": -1.6, "upper_mark_eV": -0.4}, "Os 5d": {"electrons_per_atom": 7.0, "centre_eV": -2.46, "lower_mark_eV": -5.0, "upper_mark_eV": -0.6}, "Ge 4s": {"electrons_per_atom": 1.2, "centre_eV": -9.08, "lower_mark_eV": -10.8, "upper_mark_eV": -4.0}, "Ge 4p": {"electrons_per_atom": 2.7, "centre_eV": -3.43, "lower_mark_eV": -6.0, "upper_mark_eV": -0.8}}, "states_at_the_fermi_level_per_eV_per_atom": 0.77, "mean_states_per_eV_per_atom_in_ranges_from_the_fermi_level": {"−1.5 to 0 eV": 2.6, "−0.3 to 0 eV": 1.18, "0 to 0.3 eV": 0.88, "0 to 1.5 eV": 0.52}, "shares_at_the_fermi_level_percent": {"Os 5d": 50, "Yb 4f": 27, "Ge 4p": 11, "Yb 5d": 8, "Ge 4s": 1, "the rest": 4}, "states_at_the_fermi_level_per_eV_per_atom_of_its_element": {"Yb 5d": 0.26, "Yb 4f": 0.87, "Os 5d": 0.93, "Ge 4s": 0.011, "Ge 4p": 0.24}}, "ground_state": {"method": "r²SCAN", "program": "our DFT code", "energy_above_hull_meV_per_atom": 71, "magnetic_order": "antiferromagnetic"}, "notes_on_the_results": {"notes": ["Within 1.5 eV of the Fermi level the density of states, per eV and atom and averaged over about 0.1 eV, is highest (4.47) at −0.85 eV. It stays above half of that from −1.08 to −0.28 eV. Within 1.5 eV of the Fermi level it is lowest (0.20) at +0.70 eV.", "The remaining notes are on the crystal's structure and ground state.", "Spin–orbit coupling takes the ground state's density of states at the Fermi level from 0.77 to 1.12 per eV per atom. So large a change may come from a sharp peak, and is then unreliable."]}, "run_times": {"this_property": ["Our DFT code, r²SCAN single point with density of states (34 atoms, 5×5×5 k-mesh, 8×8×8 k-mesh for the density of states, spin-polarised): 7.8 min on 16 vCPUs (Intel Xeon)."]}}